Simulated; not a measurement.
{"film": "amorphous In–Ga–Zn oxide (In:Ga:Zn = 1:3:2)", "defect": "one added H", "method": "Plane-wave PAW DFT in VASP 6.6.1, with the potentials In_d, Ga_d_GW, Zn, O and H, at 450 eV, in a periodic amorphous cell of about 72 metal atoms, made self-consistent at the one k-point (¼, ¼, ¼). Each run begins with a rough one in PBEsol, which in a charged cell gives a BRMIX warning, as it starts from neutral atoms. Every run is a single point at a structure that r²SCAN relaxed in our DFT code, in a cell that a learned potential had quenched. A defect's structure is a minimum from a search about one site. It needn't be the lowest there, nor its charge the stable one. The cell has one defect for about 100 O, and a uniform background cancels any charge. Its O are matched to the perfect film's by the least movement, which also names any vacant site, and a distance from the defect is from the nearest of that site and its H. r²SCAN and LAK are meta-GGAs, and HSE06 is a screened hybrid. A shift is a core electron's binding energy, as XPS sees it, less its element's mean in the perfect cell. An initial-state shift has no hole, and is that of the depth of r²SCAN's 1s level, for the metals too. A shift with the hole comes from the cost in total energy of taking an electron from one atom's O 1s, In 3d, Ga 2p or Zn 2p shell and out of the cell, while the valence electrons relax, without spin, and the atoms and the other core electrons are held. That cost less the 1s level's depth is set against its mean over eight O, or two atoms of that metal, drawn at random from the perfect cell, and the difference is added to the initial-state shift. A defect's cell is aligned with the perfect one on the levels of the half of the atoms that lie furthest from the defect. The atoms described are any hydroxyl's O, the nearest metal to any H on metal and, where electrons are trapped, the nearby metal or pair of metals whose spheres gain most s electrons in r²SCAN. Beside an H, those must also match the metals that hold the electrons in our DFT code. If that leaves no O or no metal, the most changed one is added, which is that within 4 Å whose 1s level the defect moves most, up or down. In, Ga and Zn count as bonded to O within 2.65, 2.35 and 2.5 Å, and to H within 2.45, 2.2 and 2.25, and H to O within 1.3.", "film's_making": "The film is modelled by 8 cubic, periodic and stoichiometric cells of 168 atoms, with no surface and no hydrogen of their own. A learned potential cooled each from a melt, at 10 K/ps from 1,900 to 700 K, at no pressure. r²SCAN relaxed the cells to zero pressure, though a cube keeps a shear stress of about 1 GPa, and aged them: it put a vacancy (neutral, and +2) or a proton at each O, or a hydride beside each metal atom, relaxed, undid that and relaxed again, and kept any form that was over 0.04 eV lower with no O–O or metal–metal bond. A wider search can still find lower ones. A sputtered or ALD film isn't made so, and its structure may differ.", "known_errors": "An initial-state shift can have the wrong sign beside a defect: in our first 450 or so defects, r²SCAN's hole added 0.4 to 1.0 eV at a hydroxyl, and took 0.3 to 1.0 eV from a metal with trapped electrons, 0.2 ± 0.1 from a hydride's metal and 0.1 ± 0.2 from an O beside a vacancy. Beside a charged defect that was alone, with no free carriers, the shifts would be roughly 0.2 eV higher for each positive charge and lower for each negative one, which can be 100% of them, and that isn't added. The few drawn atoms leave the zero of the shifts with a hole unsure by about 0.04 eV, or 8% of a shift of 0.5 eV. In five defects' cells, a cutoff of 600 eV or four k-points moved r²SCAN's shifts by at most 0.01 eV, or 2% of their mean size. Between gases, such shifts were within about 5% of those of PySCF with all electrons, though each metal had only two or three gases. No larger cell was tried, and no second code has repeated a film.", "lab_check": "Against hydroxyls' measured O 1s shifts in eight crystalline hydroxides and oxyhydroxides, r²SCAN's were 14% (0.16 eV) off on average, mostly too small, which passes our bar of 25%. LAK's and HSE06's were 12% off. In amorphous InGaZnO₄, ZnGa₂O₄ and ZnAl₂O₄, seven separations of O 1s from a metal's line, less the same in that metal's own oxide, were 92% (0.23 eV) off in r²SCAN, which misses that bar, though the sources themselves scatter by 0.1 to 0.3 eV. The shifts of metal–metal bonds in GaSe and InSe had the right sign and were 33% too small, but are too few for a test. No shift at a vacancy or a hydride was checked.", "series": "XPS shifts: added H atoms in amorphous In–Ga–Zn oxide (In:Ga:Zn = 1:3:2)", "cell": {"name": "cell 7, site 116", "atoms_with_no_defect": "In12 Ga36 Zn24 O96", "side_Å": 12.93, "film's_density_g/cm³": 5.48}, "charge": "+1", "hydrogen_is": "a hydroxyl", "atoms_within_4_Å_of_the_defect_or_described_below,_by_their_numbers_in_this_cell,_xyz_in_Å": "H 168: 0.00 0.00 0.00; O 135: -0.28 0.64 0.69; O 89: 0.69 -1.31 -0.95; Ga 36: 0.07 -2.34 0.49; In 2: 1.47 1.91 0.63; In 10: -2.32 0.34 0.98; O 116: 1.21 1.65 -1.61; O 106: -1.72 -1.90 0.59; Zn 63: 2.07 -0.12 -1.69; O 74: -1.42 0.04 -2.43; O 132: 1.43 -1.81 1.68; O 114: 2.84 0.37 0.18; Ga 18: -0.47 -1.54 -2.38; In 4: -0.62 2.04 -2.51; Ga 39: 3.05 -1.33 0.89; O 98: -1.95 2.98 -1.14; O 120: -2.22 2.46 1.73; O 107: 0.27 3.65 0.79; Zn 58: -1.09 -0.36 3.76; O 87: -2.74 -0.65 2.78", "atoms": [{"line": "O 1s of atom 135", "is": "a hydroxyl's O", "neighbours_(and_how_many_O_each_metal_has)": "In at 2.09 Å (5 O), In at 2.16 Å (6 O); H at 0.986 Å", "from_the_defect_Å": 0.99, "in_the_perfect_film": "In at 2.05 Å (5 O), In at 2.08 Å (5 O), Zn at 2.22 Å (5 O)", "moved_from_there_Å": 0.82, "initial-state_shift_in_r²SCAN_eV": 0.74, "of_which_the_change_from_the_perfect_film_eV": 1.08, "shift_with_the_hole_eV": {"r²SCAN": 1.15, "LAK": 1.29, "HSE06": 1.18}}, {"line": "Zn 2p of atom 58", "is": "the most changed metal within 4 Å", "neighbours": "O at 1.93, 1.94, 1.97 and 2.03 Å; nearest metal Ga at 2.83 Å", "from_the_defect_Å": 3.93, "in_the_perfect_film": "O at 2.02, 2.02, 2.04, 2.07 and 2.22 Å; nearest metal Ga at 2.89 Å", "moved_from_there_Å": 0.36, "initial-state_shift_in_r²SCAN_eV": 0.05, "of_which_the_change_from_the_perfect_film_eV": 0.4, "shift_with_the_hole_eV": {"r²SCAN": 0.04, "LAK": 0.05, "HSE06": 0.05}}], "other_atoms_within_4_Å": {"columns": "the atom (and its neighbours), its distance from the defect in Å, its initial-state shift in r²SCAN, and the change in that from the perfect film, in eV", "rows": ["O 89 (Ga2Zn) 1.76 0.25 0.32", "Ga 36 (4 O) 2.39 0.22 0.21", "In 2 (6 O, was 5 O) 2.49 0.37 0.01", "In 10 (5 O) 2.54 0.58 0.36", "O 116 (In2Zn2) 2.60 0.11 -0.05", "O 106 (In2GaZn) 2.63 0.27 0.18", "Zn 63 (4 O) 2.67 0.43 0.10", "O 74 (InGa2) 2.81 0.09 -0.02", "O 132 (Ga3) 2.86 0.80 0.28", "O 114 (InGaZn2) 2.87 0.11 0.04", "Ga 18 (4 O) 2.88 -0.07 0.14", "In 4 (5 O) 3.29 0.11 -0.04", "Ga 39 (4 O) 3.44 0.30 0.09", "O 98 (InGa2) 3.74 0.04 -0.05", "O 120 (InGa2) 3.74 0.51 0.19", "O 107 (InGa2) 3.75 0.25 -0.06", "O 87 (InZn3) 3.96 0.14 0.50"]}, "initial-state_shifts_in_r²SCAN_of_the_cell's_95_O_other_than_a_hydroxyl's": {"mean_change_from_the_perfect_film_of_the_10_within_4_Å_eV": 0.13, "greatest_eV": {"here": 1.03, "at_the_same_sites_in_the_perfect_film": 0.91}, "number_over_+0.8_eV": {"here": 2, "at_the_same_sites_in_the_perfect_film": 1}}, "rough_addition_to_the_shifts_beside_the_defect_if_it_were_alone,_with_no_background_or_free_carriers,_as_a_point_charge_in_the_film's_calculated_static_permittivity_eV": 0.23, "mean_seconds_for_one_hole_on_16_vCPUs,_with_the_last_two_starting_from_r²SCAN's_orbitals": {"the start in PBEsol": 305, "r²SCAN": 524, "LAK": 506, "HSE06": 3064}, "run_times": ["r²SCAN ground state, with core levels and field gradients, in VASP, 2 runs (168 to 169 atoms): 694 to 778 s each on 16 vCPUs (Intel Xeon).", "single points with a core hole in r²SCAN, then LAK, then HSE06, in VASP, 2 runs (169 atoms): 3,744 to 5,059 s each on 16 vCPUs (Intel Xeon).", "LAK ground state, with core levels and field gradients, in VASP (169 atoms): 496 s on 16 vCPUs (AMD EPYC).", "HSE06 ground state, with core levels and field gradients, in VASP (169 atoms): 4,765 s on 16 vCPUs (AMD EPYC)."]}